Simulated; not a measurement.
{"series": "Crystals in P6/mmm with 2 B, 3 Ru and 1 X in the primitive cell: Hall coefficients", "what_changes": "the element X, and at times its site or the structure's type", "about": "These values are gathered from the members' own records, and the series may have further members that aren't given here. A pair of members is compared in the methods that have both. The methods disagree on it if two put it in opposite orders, each by more than any stated margin, and it's otherwise too close to tell if one is within that margin. Signs are counted likewise. A percentage is null where the mean size is within the margin. Agreement between methods doesn't show that they're right.", "quantities": [{"quantity": "the mean weak-field Hall coefficient at 295 K, for equal mean free paths, in 1e-10 m³/C", "methods_and_checks": ["Plane-wave PAW DFT, on perfect crystals at zero pressure, some of which may really be disordered, or stable only at another pressure or temperature. The main method is r²SCAN. Every method takes the main one's 0 K lattice. The transport is semiclassical, and the scattering isn't calculated: all states are assumed to have equal paths. The mean is a third of the Hall tensor's trace, and is negative for electrons. Our Hall coefficients missed their lab check, which was fixed beforehand for equal paths. In 15 nonmagnetic compounds at room temperature, two of them silicides and none an aluminide, the main method's differed from the measured ones by a median 59%, with one sign wrong, and 5 of 14 elements' signs were wrong too. For equal times the compounds' differed by 57%, with no sign wrong. With the phonons' own scattering they differed by 39%, with no sign wrong, in the 14 that gave a value. Most of the measurements are of films or were read off figures, and three doubtful ones were left out. Other studies of three of our worst misses, which we looked for only afterwards, differ from those used by up to tenfold and lie nearer to ours, so these figures may overstate our errors up to twofold."], "members": [{"member": "YRu3B2 (P6/mmm)", "note": "In HSE06 the program warned of a possible lower state, with a gap or unpaired spins, though true metals can get that warning too. None was searched for. In r²SCAN its bands' parts of the mean Hall coefficient for equal paths nearly cancel, so unequal scattering could change even its sign.", "r²SCAN": 0.317, "PBEsol": 0.368, "LAK": 0.255, "HSE06": 1.33, "r²SCAN with spin–orbit coupling": 0.195}, {"member": "LaRu3B2 (P6/mmm)", "note": "In HSE06 the program warned of a possible lower state, with a gap or unpaired spins, though true metals can get that warning too. None was searched for. In r²SCAN its bands' parts of the mean Hall coefficient for equal paths nearly cancel, so unequal scattering could change even its sign.", "r²SCAN": 0.767, "PBEsol": 0.902, "LAK": 0.712, "HSE06": 0.923, "r²SCAN with spin–orbit coupling": 0.758}, {"member": "LuRu3B2 (P6/mmm)", "note": "In HSE06 the program warned of a possible lower state, with a gap or unpaired spins, though true metals can get that warning too. None was searched for. In r²SCAN its bands' parts of the mean Hall coefficient for equal paths nearly cancel, so unequal scattering could change even its sign.", "r²SCAN": 0.699, "PBEsol": 0.698, "LAK": 0.741, "HSE06": 1.35, "r²SCAN with spin–orbit coupling": 0.574}], "agreement": {"margin": 0.05, "all methods": {"on_each_member's_sign": {"agree": 3, "disagree": 0}, "on_each_pair's_order": {"agree": 0, "disagree": 2, "too_close_to_tell": 1}}, "PBEsol against r²SCAN": {"on_each_member's_sign": {"agree": 3, "disagree": 0}, "on_each_pair's_order": {"agree": 3, "disagree": 0}, "mean_difference": 0.0617, "mean_absolute_difference_as_percent_of_the_mean_size": 10.5, "mean_absolute_difference_in_changes_between_members_as_percent_of_their_mean_size": 30.2}, "LAK against r²SCAN": {"on_each_member's_sign": {"agree": 3, "disagree": 0}, "on_each_pair's_order": {"agree": 2, "disagree": 0, "too_close_to_tell": 1}, "mean_difference": -0.025, "mean_absolute_difference_as_percent_of_the_mean_size": 8.9, "mean_absolute_difference_in_changes_between_members_as_percent_of_their_mean_size": 23.1}, "HSE06 against r²SCAN": {"on_each_member's_sign": {"agree": 3, "disagree": 0}, "on_each_pair's_order": {"agree": 0, "disagree": 2, "too_close_to_tell": 1}, "mean_difference": 0.607, "mean_absolute_difference_as_percent_of_the_mean_size": 102.1, "mean_absolute_difference_in_changes_between_members_as_percent_of_their_mean_size": 190.4}, "r²SCAN with spin–orbit coupling against r²SCAN": {"on_each_member's_sign": {"agree": 3, "disagree": 0}, "on_each_pair's_order": {"agree": 3, "disagree": 0}, "mean_difference": -0.0853, "mean_absolute_difference_as_percent_of_the_mean_size": 14.4, "mean_absolute_difference_in_changes_between_members_as_percent_of_their_mean_size": 25.8}}}, {"quantity": "the mean weak-field Hall coefficient at 295 K, for equal relaxation times, in 1e-10 m³/C", "methods_and_checks": ["Plane-wave PAW DFT, on perfect crystals at zero pressure, some of which may really be disordered, or stable only at another pressure or temperature. The main method is r²SCAN. Every method takes the main one's 0 K lattice. The transport is semiclassical, and the scattering isn't calculated: all states are assumed to have equal times. The mean is a third of the Hall tensor's trace, and is negative for electrons. Our Hall coefficients missed their lab check, which was fixed beforehand for equal paths. In 15 nonmagnetic compounds at room temperature, two of them silicides and none an aluminide, the main method's differed from the measured ones by a median 59%, with one sign wrong, and 5 of 14 elements' signs were wrong too. For equal times the compounds' differed by 57%, with no sign wrong. With the phonons' own scattering they differed by 39%, with no sign wrong, in the 14 that gave a value. Most of the measurements are of films or were read off figures, and three doubtful ones were left out. Other studies of three of our worst misses, which we looked for only afterwards, differ from those used by up to tenfold and lie nearer to ours, so these figures may overstate our errors up to twofold."], "members": [{"member": "YRu3B2 (P6/mmm)", "note": "In HSE06 the program warned of a possible lower state, with a gap or unpaired spins, though true metals can get that warning too. None was searched for. In r²SCAN its bands' parts of the mean Hall coefficient for equal paths nearly cancel, so unequal scattering could change even its sign.", "r²SCAN": 1.26, "PBEsol": 1.42, "LAK": 1.16, "HSE06": 1.73, "r²SCAN with spin–orbit coupling": 0.999}, {"member": "LaRu3B2 (P6/mmm)", "note": "In HSE06 the program warned of a possible lower state, with a gap or unpaired spins, though true metals can get that warning too. None was searched for. In r²SCAN its bands' parts of the mean Hall coefficient for equal paths nearly cancel, so unequal scattering could change even its sign.", "r²SCAN": 0.997, "PBEsol": 1.15, "LAK": 0.923, "HSE06": 0.588, "r²SCAN with spin–orbit coupling": 0.885}, {"member": "LuRu3B2 (P6/mmm)", "note": "In HSE06 the program warned of a possible lower state, with a gap or unpaired spins, though true metals can get that warning too. None was searched for. In r²SCAN its bands' parts of the mean Hall coefficient for equal paths nearly cancel, so unequal scattering could change even its sign.", "r²SCAN": 2.16, "PBEsol": 2.22, "LAK": 2.19, "HSE06": 1.75, "r²SCAN with spin–orbit coupling": 1.98}], "agreement": {"margin": 0.05, "all methods": {"on_each_member's_sign": {"agree": 3, "disagree": 0}, "on_each_pair's_order": {"agree": 2, "disagree": 0, "too_close_to_tell": 1}}, "PBEsol against r²SCAN": {"on_each_member's_sign": {"agree": 3, "disagree": 0}, "on_each_pair's_order": {"agree": 3, "disagree": 0}, "mean_difference": 0.124, "mean_absolute_difference_as_percent_of_the_mean_size": 8.4, "mean_absolute_difference_in_changes_between_members_as_percent_of_their_mean_size": 8.6}, "LAK against r²SCAN": {"on_each_member's_sign": {"agree": 3, "disagree": 0}, "on_each_pair's_order": {"agree": 3, "disagree": 0}, "mean_difference": -0.048, "mean_absolute_difference_as_percent_of_the_mean_size": 4.6, "mean_absolute_difference_in_changes_between_members_as_percent_of_their_mean_size": 11.2}, "HSE06 against r²SCAN": {"on_each_member's_sign": {"agree": 3, "disagree": 0}, "on_each_pair's_order": {"agree": 2, "disagree": 0, "too_close_to_tell": 1}, "mean_difference": -0.116, "mean_absolute_difference_as_percent_of_the_mean_size": 29.2, "mean_absolute_difference_in_changes_between_members_as_percent_of_their_mean_size": 75.7}, "r²SCAN with spin–orbit coupling against r²SCAN": {"on_each_member's_sign": {"agree": 3, "disagree": 0}, "on_each_pair's_order": {"agree": 3, "disagree": 0}, "mean_difference": -0.184, "mean_absolute_difference_as_percent_of_the_mean_size": 12.5, "mean_absolute_difference_in_changes_between_members_as_percent_of_their_mean_size": 12.8}}}, {"quantity": "the transverse magnetoresistance at 295 K, in 10 T and for a path of 10 nm, in %", "methods_and_checks": ["Plane-wave PAW DFT, on perfect crystals at zero pressure, some of which may really be disordered, or stable only at another pressure or temperature. The main method is r²SCAN. Every method takes the main one's 0 K lattice. The transport is semiclassical, and the scattering isn't calculated: all states are assumed to have equal paths. It's a mean over three axes at right angles, and has no lab check."], "members": [{"member": "YRu3B2 (P6/mmm)", "note": "In HSE06 the program warned of a possible lower state, with a gap or unpaired spins, though true metals can get that warning too. None was searched for.", "r²SCAN": 1.8, "PBEsol": 1.9, "LAK": 1.6, "HSE06": 0.98, "r²SCAN with spin–orbit coupling": 1.6}, {"member": "LaRu3B2 (P6/mmm)", "note": "In HSE06 the program warned of a possible lower state, with a gap or unpaired spins, though true metals can get that warning too. None was searched for.", "r²SCAN": 1.6, "PBEsol": 1.7, "LAK": 1.5, "HSE06": 1.1, "r²SCAN with spin–orbit coupling": 1.4}, {"member": "LuRu3B2 (P6/mmm)", "note": "In HSE06 the program warned of a possible lower state, with a gap or unpaired spins, though true metals can get that warning too. None was searched for.", "r²SCAN": 1.6, "PBEsol": 1.7, "LAK": 1.5, "HSE06": 1.0, "r²SCAN with spin–orbit coupling": 1.5}], "agreement": {"margin": 0.01, "all methods": {"on_each_member's_sign": {"agree": 3, "disagree": 0}, "on_each_pair's_order": {"agree": 0, "disagree": 3}}, "PBEsol against r²SCAN": {"on_each_member's_sign": {"agree": 3, "disagree": 0}, "on_each_pair's_order": {"agree": 2, "disagree": 0, "too_close_to_tell": 1}, "mean_difference": 0.1, "mean_absolute_difference_as_percent_of_the_mean_size": 6.0, "mean_absolute_difference_in_changes_between_members_as_percent_of_their_mean_size": 0.0}, "LAK against r²SCAN": {"on_each_member's_sign": {"agree": 3, "disagree": 0}, "on_each_pair's_order": {"agree": 2, "disagree": 0, "too_close_to_tell": 1}, "mean_difference": -0.133, "mean_absolute_difference_as_percent_of_the_mean_size": 8.0, "mean_absolute_difference_in_changes_between_members_as_percent_of_their_mean_size": 50.0}, "HSE06 against r²SCAN": {"on_each_member's_sign": {"agree": 3, "disagree": 0}, "on_each_pair's_order": {"agree": 0, "disagree": 2, "too_close_to_tell": 1}, "mean_difference": -0.64, "mean_absolute_difference_as_percent_of_the_mean_size": 38.4, "mean_absolute_difference_in_changes_between_members_as_percent_of_their_mean_size": 160.0}, "r²SCAN with spin–orbit coupling against r²SCAN": {"on_each_member's_sign": {"agree": 3, "disagree": 0}, "on_each_pair's_order": {"agree": 2, "disagree": 0, "too_close_to_tell": 1}, "mean_difference": -0.167, "mean_absolute_difference_as_percent_of_the_mean_size": 10.0, "mean_absolute_difference_in_changes_between_members_as_percent_of_their_mean_size": 50.0}}}]}